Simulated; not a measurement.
{"formula": "LiGaO2", "space_group": "Pna2_1", "property": "the electronic and static permittivities, Born charges and optical vibrations at Γ", "method": {"name": "the dielectric response, starting from the crystal as relaxed in PBEsol", "program": "our DFT code", "run_in": "PBEsol", "as_run": ["Our DFT code calculated the response to a field and the vibrations at Γ by perturbation theory in PBEsol, for the relaxed crystal."], "by_quantity": ["birefringence: PBEsol, of the electrons alone, at long wavelengths; in size", "refractive index: PBEsol, of the electrons alone, at long wavelengths"], "in_general": "Perturbation theory gives the electronic permittivity and, except in most magnets, the Born charges. Where it can't take the ground state's functional, another stands in. Harmonic vibrations give the ions' part. Against measurements, r²SCAN's electronic permittivity was typically 5% off (HSE06's 2%), at worst 31% high or 66% low, and the top frequency 3%. Across 120 crystals, r²SCAN's static permittivity was typically 4% off below 20, and 21% above. Our DFT code gives the electrons' response and force constants. A repeat uses VASP. Our own scripts take slopes where runs give only forces or Berry phases, impose symmetry and sum rules, find the modes, and apply Gonze and Lee's formulas."}, "notes": ["Our DFT code calculated the response to a field and the vibrations at Γ by perturbation theory in PBEsol, for the relaxed crystal."], "structure": {"cell": {"a": 5.398, "b": 6.365, "c": 5.014}, "sites": [["Li", "4a", 0.082, 0.1243, 0], ["Ga", "4a", 0.0823, 0.6262, -0.0041], ["O", "4a", 0.0701, 0.6139, 0.6253], ["O", "4a", 0.0909, 0.1368, 0.606]], "relaxed_in": "PBEsol", "starting_structure": "a measured one from the Crystallography Open Database"}, "values": {"electronic_permittivity": 3.36, "static_permittivity": 7.1, "refractive_index": 1.833, "birefringence": 0.036, "lowest_optical_vibration_at_Γ_in_cm⁻¹": 122, "highest_vibration_at_Γ_without_the_longitudinal_shift_in_cm⁻¹": 691, "highest_vibration_at_Γ_with_the_longitudinal_shift_in_cm⁻¹": 749}, "notes_on_the_results": {"notes": ["Electronic permittivity ε∞, with the ions held: 3.40 along a, 3.27 along b and 3.40 along c, with a mean of 3.36. Well below the gap and above the vibrations, the mean gives a refractive index of 1.833, and the birefringence is 0.036.", "Born charges in e, as means over directions: Li +1.02, Ga +2.66, O1 −1.84 (principal values −2.43, −1.66 and −1.42), O2 −1.85 (principal values −2.42, −1.67 and −1.45). For a shift and a field along c they are +1.03, +2.73, −2.23 and −1.53.", "Static permittivity, with the ions free and the cell held: 7.10 along a, 6.50 along b and 7.60 along c, with a mean of 7.07. Of the 3.71 that the ions add to the mean, 0.59 comes from the vibration at 509 cm⁻¹ (kinetic energy 75% O and 19% Ga), 0.45 from that at 414 cm⁻¹ (70% Li and 28% O) and 0.40 from that at 402 cm⁻¹ (83% Li and 13% O). The lowest vibration that adds 0.1 or more is at 287 cm⁻¹ (68% O and 22% Ga), and adds 0.19. The polar vibrations' mean frequency, weighted by what each adds and taken over inverse squares, is 420 cm⁻¹. That leaves out those under 287 cm⁻¹, which together add only 0.08.", "Optical vibrations at Γ, without the longitudinal shift, run from 122 to 691 cm⁻¹, and number 45. The lowest one's kinetic energy is 81% Ga and 18% O, and the highest one's 91% O. With the field that a long polar wave brings, the highest frequency in any direction is 749 cm⁻¹, and that vibration's kinetic energy is 78% O and 15% Ga."]}, "run_times": {"this_calculation": ["Our DFT code, PBEsol DFPT Γ-point phonons, permittivity and Born charges with their ground state (16 atoms, 54 k-points, 96-point k-mesh for the field's response in a reduced basis): 1.9 min on 16 vCPUs (AMD EPYC)."]}}